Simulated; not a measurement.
{"formula": "TiNi9Ge2", "space_group": "P4/mmm", "property": "electric field gradients and quadrupole couplings", "method": {"name": "r²SCAN", "program": "our DFT code", "known_error": "In our tests on 74 crystals, 83 quadrupole couplings of various elements lay typically 10% from the measured ones, and within 25% four times in five, though small ones can be far off."}, "notes": ["The gradients are for atoms at rest. Vzz is the tensor's principal value of largest size. A coupling is the size of eQVzz/h, for the isotope's tabulated quadrupole moment Q (Stone, IAEA, INDC(NDS)-0833, 2021). A site's number counts its element's sites in the structure's order.", "The gradient at Ni1, Ni2, Ni3 and Ni4 is less sure than the known error says. In our repeats of gradients over 0.3 × 10²¹ V/m² that passed our other checks, our DFT code's and VASP's sizes differed by over a quarter at 17 of 48 sites of Ni and 12 of 44 of Ir, against 4% of all others."], "caution": "Some of these results are doubtful; see the notes after them.", "values": {"sites": {"Ti": {"Vzz_1e21_V_per_m2": 1.02, "asymmetry": 0.0, "Vzz_axis": "along c", "isotope": "49Ti", "quadrupole_coupling_size_MHz": 6.1, "highest_NQR_line_MHz": 1.31}, "Ni1": {"Vzz_1e21_V_per_m2": -4.14, "asymmetry": 0.0, "isotope": "61Ni", "quadrupole_coupling_size_MHz": 16.2, "highest_NQR_line_MHz": 8.11}, "Ni2": {"Vzz_1e21_V_per_m2": -5.33, "asymmetry": 0.0, "isotope": "61Ni", "quadrupole_coupling_size_MHz": 20.9, "highest_NQR_line_MHz": 10.4}, "Ni3": {"Vzz_1e21_V_per_m2": -4.92, "asymmetry": 0.0, "isotope": "61Ni", "quadrupole_coupling_size_MHz": 19.3, "highest_NQR_line_MHz": 9.64}, "Ni4": {"Vzz_1e21_V_per_m2": -4.24, "asymmetry": 0.16, "isotope": "61Ni", "quadrupole_coupling_size_MHz": 16.6, "highest_NQR_line_MHz": 8.34}, "Ge": {"Vzz_1e21_V_per_m2": 0.48, "asymmetry": 0.0, "isotope": "73Ge", "quadrupole_coupling_size_MHz": 2.29, "highest_NQR_line_MHz": 0.382}}}, "structure": {"cell": {"a": 3.551, "c": 10.598}, "sites": [["Ti", "1a", 0, 0, 0], ["Ni", "1c", 0.5, 0.5, 0], ["Ni", "2e", 0, 0.5, 0.5], ["Ni", "2h", 0.5, 0.5, 0.3355], ["Ni", "4i", 0, 0.5, 0.1686], ["Ge", "2g", 0, 0, 0.3341]], "relaxed_in": "r²SCAN", "starting_structure": "a calculated one from the Alexandria database"}, "ground_state": {"method": "r²SCAN", "program": "our DFT code", "energy_above_hull_meV_per_atom": 2, "magnetic_order": "none"}, "notes_on_the_results": {"notes": ["At Ni1, Ni2, Ni3, Ni4 and Ge, a coarser mesh of k-points may change the gradient by up to a quarter, or by 0.04 × 10²¹ V/m² where it is small."]}, "run_times": {"this_property": ["Our DFT code, r²SCAN single point with electric field gradients (12 atoms, 1,352 k-points): 23 s on 16 vCPUs (AMD EPYC).", "Our DFT code, r²SCAN single point with electric field gradients (12 atoms, 726 k-points): 46 s on 4 vCPUs (AMD EPYC).", "Together these used 9.2 vCPU-minutes."]}}